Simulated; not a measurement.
{"series": "OH on the dangling bonds in a stack of HfO₂ on GaAs(110)", "what_changes": "the site", "about": "These values are gathered from the members' own records, and the series may have further members that aren't given here. A pair of members is compared in the methods that have both. The methods disagree on it if two put it in opposite orders, each by more than any stated margin, and it's otherwise too close to tell if one is within that margin. Signs are counted likewise. A percentage is null where the mean size is within the margin. Agreement between methods doesn't show that they're right.", "quantities": [{"quantity": "the binding energy against the free atoms or radicals, in eV, with the Fermi level at mid-gap in GaAs", "methods_and_checks": ["Plane-wave PAW DFT, with waves that fade out about a cutoff of 510 eV and end at 561, the one k-point (¼, ¼, ¼) and 0.01 eV of Gaussian smearing. The meta-GGA r²SCAN and the screened hybrid HSE06 each relaxed all the atoms, at a fixed lattice. The learned potential PET-MAD proposed the forms. Each defect is in its lowest held charge, and a group such as OH is whole unless a note says otherwise. A layer's band edges are calculated apart, in the same functional on a k-mesh, and lined up by the potential at its inner atoms. They are the bulk material's, and lack a thin layer's confinement, though a monolayer's are those of the lone sheet. A crystal's have r²SCAN's shift from spin–orbit coupling, which nothing else has, and a glass's lie in the tails of its bands. Against 10 measured activation energies of H₂'s reaction with dangling bonds and of the H's loss, with zero-point terms, HSE06 was 0.35 eV off on average (16% of their size). That missed our marks, but beat predicting no change between like cases. The others' mean misses were: HISS 0.36 eV (17%), r²SCAN 0.39 eV (18%). At the Si and Ge of a channel, its barriers counted from H₂ in the gas were on average 0.33 eV too low (21%), and its energies to free an H atom 0.48 eV too high (18%). Some of the measured barriers count from H₂ dissolved in the oxide, which could move that first error by 0.1 eV (6%) either way. Those are all in Si, SiGe, SiC or SiO₂, and no other material's, passivant's or step's energy was checked. r²SCAN's anharmonic X–H stretches were on average 2.6% from 12 measured ones, some of them on free surfaces. That failed our check, as it did no better between like cases than predicting no change. Against 10 measured levels of dangling bonds at Si and SiC under SiO₂, HSE06 was 0.58 eV off on average (28% of the gap). That failed our check, as it did no better between like cases than predicting no change. On Si its +1/0 levels were on average 0.31 eV too low (28%), and its 0/−1 levels 0.13 eV too high (12%). On SiC those of a C adatom over a second-layer C, which may not be the measured centre, were 2.01 eV too high (62%). Against 46 measured levels of main-group defects in bulk crystals, placed in the middle of such stacks' channels, HSE06 gave a value for 43, and was 0.13 eV off on average (7% of the gap). That missed our marks, but beat predicting no change between like cases. Against 24 measured levels of transition metals placed likewise, HSE06 was 0.18 eV off on average (13% of the gap). That passed our check. Against 9 measured levels in insulators, which are less surely assigned, HSE06 gave a value for 7, and was 0.54 eV off on average (8% of the insulator's calculated gap), mostly too low. That missed our marks, but beat predicting no change between like cases. Against 36 measured valence offsets at insulators, HSE06 was 0.73 eV off on average (36% of their size), mostly too low. That missed our marks, but beat predicting no change between like cases. HSE06's isotropic hyperfine couplings were a median of 22% from 9 measured ones. That missed our marks, but beat predicting no change between like cases. For HfO₂ on GaAs(110), the HSE06 barrier for holes from GaAs into amorphous HfO₂, as a mean over its interfaces, is 0.92 eV (38%) over the median of 3 laboratories' measurements, which span 0.8 eV. For HfO₂ on GaAs(110), the HSE06 barrier for electrons from the valence edge of GaAs into amorphous HfO₂, as a mean over its interfaces, is 1.04 eV (32%) under one laboratory's measurement. On HfO₂ on GaAs(110): Its faces' As was allowed to bond to the film's metal but not to O, which sets a large dipole. One As atom there is threefold. In HSE06 the film's bands, and probably its defects' levels with them, lie 1.1 eV lower against the channel than on a cation-terminated (001) face, and the barrier for electrons is 1.0 eV in place of 2.1."], "members": [{"member": "a dangling bond on As, backed by three Ga, at H110, 1.1 Å into the GaAs from interface 2, the lower (110) face of GaAs under HfO₂", "note": "At mid-gap HSE06 has the charge −1 when bare, and −2 with the passivant. The stack was built round an H atom at this site, so a larger passivant may have less room than one that was there as the insulator grew. In HSE06 the passivant isn't only a cap, as it also bonds to other atoms: in charge 0, Hf198. Such a charge's energies aren't those of one bond. In HSE06's charge −1 the passivant has left the defect's own atoms, and bonds to Hf140 and Hf198. In HSE06's charge −2 the passivant has left the defect's own atoms, and bonds to Hf140 and Hf198. With the passivant: In HSE06's charge −1 and −2 every held start rebonded, so that the defect left the site at which it was made, or spread into the glass. A level to a charge that stayed includes that rearrangement, which needn't be undone when the carrier returns.", "HSE06": 3.83, "HISS": 4.0, "r²SCAN": 4.14}, {"member": "a dangling bond on Ga, backed by three As, at H104, 0.9 Å into the GaAs from interface 2, the lower (110) face of GaAs under HfO₂", "note": "At mid-gap HSE06 has the charge +1 when bare, and 0 with the passivant. The stack was built round an H atom at this site, so a larger passivant may have less room than one that was there as the insulator grew. In HSE06 the passivant isn't only a cap, as it also bonds to other atoms: in charge 0, Hf184. Such a charge's energies aren't those of one bond.", "HSE06": 3.89, "HISS": 4.04, "r²SCAN": 4.16}], "agreement": {"margin": 0.05, "all methods": {"on_each_member's_sign": {"agree": 2, "disagree": 0}, "on_each_pair's_order": {"agree": 0, "disagree": 0, "too_close_to_tell": 1}}, "HISS against HSE06": {"on_each_member's_sign": {"agree": 2, "disagree": 0}, "on_each_pair's_order": {"agree": 0, "disagree": 0, "too_close_to_tell": 1}, "mean_difference": 0.16, "mean_absolute_difference_as_percent_of_the_mean_size": 4.1, "mean_absolute_difference_in_changes_between_members_as_percent_of_their_mean_size": 33.3}, "r²SCAN against HSE06": {"on_each_member's_sign": {"agree": 2, "disagree": 0}, "on_each_pair's_order": {"agree": 0, "disagree": 0, "too_close_to_tell": 1}, "mean_difference": 0.29, "mean_absolute_difference_as_percent_of_the_mean_size": 7.5, "mean_absolute_difference_in_changes_between_members_as_percent_of_their_mean_size": 66.7}}}, {"quantity": "the energy that passivation takes up, in eV, with atoms exchanged with their elements and the Fermi level at mid-gap in GaAs", "methods_and_checks": ["Plane-wave PAW DFT, with waves that fade out about a cutoff of 510 eV and end at 561, the one k-point (¼, ¼, ¼) and 0.01 eV of Gaussian smearing. The meta-GGA r²SCAN and the screened hybrid HSE06 each relaxed all the atoms, at a fixed lattice. The learned potential PET-MAD proposed the forms. Each defect is in its lowest held charge, and a group such as OH is whole unless a note says otherwise. A layer's band edges are calculated apart, in the same functional on a k-mesh, and lined up by the potential at its inner atoms. They are the bulk material's, and lack a thin layer's confinement, though a monolayer's are those of the lone sheet. A crystal's have r²SCAN's shift from spin–orbit coupling, which nothing else has, and a glass's lie in the tails of its bands. Against 10 measured activation energies of H₂'s reaction with dangling bonds and of the H's loss, with zero-point terms, HSE06 was 0.35 eV off on average (16% of their size). That missed our marks, but beat predicting no change between like cases. The others' mean misses were: HISS 0.36 eV (17%), r²SCAN 0.39 eV (18%). At the Si and Ge of a channel, its barriers counted from H₂ in the gas were on average 0.33 eV too low (21%), and its energies to free an H atom 0.48 eV too high (18%). Some of the measured barriers count from H₂ dissolved in the oxide, which could move that first error by 0.1 eV (6%) either way. Those are all in Si, SiGe, SiC or SiO₂, and no other material's, passivant's or step's energy was checked. r²SCAN's anharmonic X–H stretches were on average 2.6% from 12 measured ones, some of them on free surfaces. That failed our check, as it did no better between like cases than predicting no change. Against 10 measured levels of dangling bonds at Si and SiC under SiO₂, HSE06 was 0.58 eV off on average (28% of the gap). That failed our check, as it did no better between like cases than predicting no change. On Si its +1/0 levels were on average 0.31 eV too low (28%), and its 0/−1 levels 0.13 eV too high (12%). On SiC those of a C adatom over a second-layer C, which may not be the measured centre, were 2.01 eV too high (62%). Against 46 measured levels of main-group defects in bulk crystals, placed in the middle of such stacks' channels, HSE06 gave a value for 43, and was 0.13 eV off on average (7% of the gap). That missed our marks, but beat predicting no change between like cases. Against 24 measured levels of transition metals placed likewise, HSE06 was 0.18 eV off on average (13% of the gap). That passed our check. Against 9 measured levels in insulators, which are less surely assigned, HSE06 gave a value for 7, and was 0.54 eV off on average (8% of the insulator's calculated gap), mostly too low. That missed our marks, but beat predicting no change between like cases. Against 36 measured valence offsets at insulators, HSE06 was 0.73 eV off on average (36% of their size), mostly too low. That missed our marks, but beat predicting no change between like cases. HSE06's isotropic hyperfine couplings were a median of 22% from 9 measured ones. That missed our marks, but beat predicting no change between like cases. For HfO₂ on GaAs(110), the HSE06 barrier for holes from GaAs into amorphous HfO₂, as a mean over its interfaces, is 0.92 eV (38%) over the median of 3 laboratories' measurements, which span 0.8 eV. For HfO₂ on GaAs(110), the HSE06 barrier for electrons from the valence edge of GaAs into amorphous HfO₂, as a mean over its interfaces, is 1.04 eV (32%) under one laboratory's measurement. On HfO₂ on GaAs(110): Its faces' As was allowed to bond to the film's metal but not to O, which sets a large dipole. One As atom there is threefold. In HSE06 the film's bands, and probably its defects' levels with them, lie 1.1 eV lower against the channel than on a cation-terminated (001) face, and the barrier for electrons is 1.0 eV in place of 2.1."], "members": [{"member": "a dangling bond on As, backed by three Ga, at H110, 1.1 Å into the GaAs from interface 2, the lower (110) face of GaAs under HfO₂", "note": "At mid-gap HSE06 has the charge −1 when bare, and −2 with the passivant. The stack was built round an H atom at this site, so a larger passivant may have less room than one that was there as the insulator grew. In HSE06 the passivant isn't only a cap, as it also bonds to other atoms: in charge 0, Hf198. Such a charge's energies aren't those of one bond. In HSE06's charge −1 the passivant has left the defect's own atoms, and bonds to Hf140 and Hf198. In HSE06's charge −2 the passivant has left the defect's own atoms, and bonds to Hf140 and Hf198. With the passivant: In HSE06's charge −1 and −2 every held start rebonded, so that the defect left the site at which it was made, or spread into the glass. A level to a charge that stayed includes that rearrangement, which needn't be undone when the carrier returns.", "HSE06": -3.44, "HISS": -3.77, "r²SCAN": -3.69}, {"member": "a dangling bond on Ga, backed by three As, at H104, 0.9 Å into the GaAs from interface 2, the lower (110) face of GaAs under HfO₂", "note": "At mid-gap HSE06 has the charge +1 when bare, and 0 with the passivant. The stack was built round an H atom at this site, so a larger passivant may have less room than one that was there as the insulator grew. In HSE06 the passivant isn't only a cap, as it also bonds to other atoms: in charge 0, Hf184. Such a charge's energies aren't those of one bond.", "HSE06": -3.5, "HISS": -3.81, "r²SCAN": -3.71}], "agreement": {"margin": 0.05, "all methods": {"on_each_member's_sign": {"agree": 2, "disagree": 0}, "on_each_pair's_order": {"agree": 0, "disagree": 0, "too_close_to_tell": 1}}, "HISS against HSE06": {"on_each_member's_sign": {"agree": 2, "disagree": 0}, "on_each_pair's_order": {"agree": 0, "disagree": 0, "too_close_to_tell": 1}, "mean_difference": -0.32, "mean_absolute_difference_as_percent_of_the_mean_size": 9.2, "mean_absolute_difference_in_changes_between_members_as_percent_of_their_mean_size": 33.3}, "r²SCAN against HSE06": {"on_each_member's_sign": {"agree": 2, "disagree": 0}, "on_each_pair's_order": {"agree": 0, "disagree": 0, "too_close_to_tell": 1}, "mean_difference": -0.23, "mean_absolute_difference_as_percent_of_the_mean_size": 6.6, "mean_absolute_difference_in_changes_between_members_as_percent_of_their_mean_size": 66.7}}}]}